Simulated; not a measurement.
{"formula": "UO2", "space_group": "Fm-3m", "property": "relaxed structure and ground state", "method": {"name": "r²SCAN", "program": "dft", "spin_orbit_shift_from": {"band gap": "r²SCAN+SOC", "formation energy": "r²SCAN+SOC"}, "in_general": "The crystal is relaxed with density functional theory in a plane-wave PAW code, using r²SCAN, a meta-GGA functional, with spin. DFT starts from a learned potential's guess (PET-MAD or PET-OMat) where that lies near the starting structure, and from the starting structure too where the guess goes far. A few collinear magnetic orders are tried wherever a moment survives, and the relaxation keeps the starting symmetry unless such an order lowers it. All this is at 0 K, for perfectly ordered crystals, without zero-point energy, spin–orbit coupling, a Hubbard U or long-range dispersion forces.", "caveats": ["The moments on uranium are the spins alone, without the orbital moment, which opposes the spin and is usually as large or larger. The real moments on uranium, and their order, may be quite different, or they may vanish."]}, "notes": ["A partly filled 5f shell has several states in r²SCAN, and a calculation can end in one that is up to 0.1 eV per atom above the lowest, with another gap and another ranking of the magnetic orders.", "The moments on uranium are the spins alone, without the orbital moment, which opposes the spin and is usually as large or larger. The real moments on uranium, and their order, may be quite different, or they may vanish.", "Uranium has no stable isotope, so this crystal is radioactive."], "caution": "Some of these results are doubtful; see the notes after them.", "values": {"volume_Å3_per_atom": 13.63, "density_g_per_cm3": 10.96, "formation_energy_eV_per_atom": -3.671, "cohesive_energy_eV_per_atom": 7.39, "band_gap_eV": 0.41, "least_direct_gap_eV": 0.46, "formation_energy_with_spin_orbit_eV_per_atom": -3.677, "band_gap_with_spin_orbit_eV": 0.3, "magnetic_order": "antiferromagnetic", "net_spin_moment_μB_per_formula_unit": 0.0, "largest_atomic_spin_moment_μB": 1.66}, "structure": {"cell": {"a": 5.469}, "sites": [["U", "4a", 0, 0, 0], ["O", "8c", 0.25, 0.25, 0.25]], "relaxed_in": "r²SCAN", "starting_structure": "a measured one from the Crystallography Open Database", "before_relaxation": {"space_group": "Fm-3m", "cell": {"a": 5.468}, "sites": [["U", "4a", 0, 0, 0], ["O", "8c", 0.25, 0.25, 0.25]]}}, "measured": ["Measured at an unlisted temperature: a = 5.468 Å (Wyckoff, Crystal Structures, volume 1, 1963; COD 9009049). The relaxed volume is 0.1% larger."], "notes_on_the_results": {"notes": ["Relaxed UO₂: space group Fm-3m, 3 atoms in the primitive cell, 13.63 Å³ per atom, 10.96 g/cm³", "Neighbours: U has 8 O at 2.37 Å [UO₈ cube]. O has 4 U at 2.37 Å. The shortest U–U distance is 3.87 Å.", "Formation energy: −3.671 eV per atom, from α-U (space group Cmcm) and O₂ molecules.", "Cohesive energy: 7.39 eV per atom, from free atoms. The elements' own are U 5.46, O 2.84. U's measured enthalpy of sublimation is 5.5 eV (the OECD NEA's Chemical Thermodynamics). The method's error in an element's own can carry over to a compound's. The calculated values leave out spin–orbit coupling, which hardly changes the cohesive energy of this crystal. That estimate combines the change in its formation energy with those in the elements' own cohesive energies.", "Magnetism: antiferromagnetic, with no net moment. Spins are opposed in half of the U–U pairs at 3.87 Å and in all at 5.47 Å. The spins form alternating (111) layers, 3.2 Å apart. The moments within atomic spheres, whose radii are about 0.4 of each atom's shortest bond and so grow with it, are U ±1.66, O ±0.03 μB.", "This is the lowest state found from 22 collinear starts. On one structure close to the final one, rougher runs with fewer k-points give the states these energies in meV per U, by the share of U–U pairs that are opposed: this order (none at 3.77 Å, half at 3.87 Å and all at 5.47 Å), −9.6; all at 3.77 Å, half at 3.87 Å and none at 5.47 Å, −3.4; parallel, 0; none at 3.77 Å, all at 3.87 Å and none at 5.47 Å, +13.4. With each relaxed and with the full k-points, this state lies 7.9 meV per U below parallel spins. The list leaves out further states, from +61 up.", "The starting symmetry leaves electrons in a partly filled degenerate level, so strains that split it were tried too, and led to this state.", "Parallel spins gain 234 meV per U on leaving the crystal's symmetry, under which the electrons share a degenerate level's orbitals equally. That comes from filling some of those orbitals rather than others, together with the distortion, and mostly from the filling if the atoms hardly move. The comparison of the orders allows for it.", "Spin–orbit coupling, which is left out here, splits an f shell's levels by itself, so the real crystal may have no such gain and no such distortion.", "That distortion strains the crystal by up to 2.6% and shifts atoms by up to 0.02 Å, which is averaged out in the structure above. Before that averaging, U has 8 O (4 at 2.32 and 4 at 2.42 Å).", "Band gap (r²SCAN): 0.41 eV, indirect. The least direct gap is 0.46 eV. That is in the zone of the magnetic cell, which is twice as large as the crystal's primitive cell and folds its bands. But r²SCAN puts the filled 5f levels of uranium too high and the empty ones too low, so the real gap may be much wider, as it was by 1.5 to 2 eV in our tests of three dioxides.", "Band gap in r²SCAN, with spin–orbit coupling: 0.30 eV, against 0.41 eV without it. That change is small, as is the mean one in the direct gaps, so these bands are taken not to be inverted by it.", "Spin moments in μB with the coupling (and without it, on the same k-mesh), given without their signs, and started from the ground state's own along c: U 1.54 (1.66). Orbital moments aren't counted.", "In r²SCAN the coupling lowers the formation energy by 0.006 eV per atom, to −3.677."], "on_the_method": {"caveats": ["The least direct gap is 0.46 eV. That is in the zone of the magnetic cell, which is twice as large as the crystal's primitive cell and folds its bands. But r²SCAN puts the filled 5f levels of uranium too high and the empty ones too low, so the real gap may be much wider, as it was by 1.5 to 2 eV in our tests of three dioxides."]}}, "run_times": {"this_calculation": ["r²SCAN single point, 31 runs: from 2 s (3 atoms, 432 k-points, light settings) to 77 s (6 atoms, 512 k-points, spin-polarised) on 4 vCPUs (AMD EPYC), summing to 8.4 min.", "r²SCAN single point (6 atoms, 512 k-points, spin-polarised): 91 s on 16 vCPUs (AMD EPYC).", "r²SCAN relaxation, 5 runs (spin-polarised): from 13 s (3 atoms, 1,024 k-points, 5 steps) to 65 s (3 atoms, 8×8×8 k-mesh, 10 steps) on 4 vCPUs (AMD EPYC), summing to 3.3 min.", "r²SCAN relaxation, 5 runs (spin-polarised): from 11 s (12 atoms, 147 k-points, 4 steps) to 4.8 min (6 atoms, 256 k-points, 11 steps) on 16 vCPUs, summing to 6.4 min.", "r²SCAN relaxation, with its SCF unconverged (6 atoms, 256 k-points, spin-polarised): 35 s on 16 vCPUs (Intel Xeon).", "r²SCAN single point with band energies (6 atoms, 500 k-points, bands at 393 k-points, spin-polarised): 20 s on 16 vCPUs (AMD EPYC).", "r²SCAN single point with band energies, 2 runs (6 atoms, 500 k-points, spin-polarised): 25 s (bands at 30 k-points) and 26 s (bands at 32 k-points) on 4 vCPUs (AMD EPYC).", "r²SCAN+SOC single point with band energies (6 atoms, 160 k-points, bands at 14 k-points): 2.3 min on 4 vCPUs (AMD EPYC).", "r²SCAN+SOC single point with band energies (6 atoms, 160 k-points, with a search for the band edges over many further k-points): 2.2 min on 16 vCPUs (AMD EPYC).", "Together these used 3.9 vCPU-hours."]}}